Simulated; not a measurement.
{"formula": "Hf2Ta2AlC3", "space_group": "P6_3/mmc", "property": "Bader charges", "method": {"name": "r²SCAN, with Bader's analysis of the density", "program": "our DFT code", "known_error": "In our tests on over 100 crystals, our DFT code's and VASP's mean charges of an element differed by 0.01 e in the median, and by about 0.3 e at most, in perchlorates, where our DFT code's match a calculation with all the electrons."}, "notes": ["Sites are numbered by element in the order of the structure's list, and are given only where an element's atoms differ by 0.05 e or more.", "A Bader charge is not an oxidation state: in a salt it's usually smaller, and in an alloy it also counts how the atoms share the space.", "Our own script averages the atoms' charges, and gives any maximum of the density on a bond between two like atoms of a non-metal or metalloid to those atoms.", "Electrons between the atoms, as in an electride, count as an atom's unless the density has a maximum there.", "The values leave out spin–orbit coupling."], "structure": {"cell": {"a": 3.19, "c": 24.406}, "sites": [["Hf", "4f", "1/3", "2/3", 0.0547], ["Ta", "4e", 0, 0, 0.1607], ["Al", "2c", "1/3", "2/3", 0.25], ["C", "2a", 0, 0, 0], ["C", "4f", "1/3", "2/3", 0.6127]], "relaxed_in": "r²SCAN", "starting_structure": "a calculated one, made by putting other elements into a structure from the Materials Project or the Crystallography Open Database and relaxing it with the learned potential PET-OMat"}, "values": {"mean_charges_e": {"Hf": 2.01, "Ta": 1.12, "Al": -0.14, "C": -2.04}, "charges_of_unlike_sites_e": {"C1": -2.09, "C2": -2.01}, "mean_basin_volumes_Å3": {"Hf": 10.8, "Ta": 15.5, "Al": 17.2, "C": 12.6}}, "ground_state": {"method": "r²SCAN", "program": "our DFT code", "energy_above_hull_meV_per_atom": 8, "magnetic_order": "none"}, "run_times": {"this_property": ["Our DFT code, r²SCAN single point with Bader charges (16 atoms, 512 k-points): 59 s on 4 vCPUs (AMD EPYC)."]}}